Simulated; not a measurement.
{"what": "The passage of one Y atom through monolayer 1H-MoS₂ with no defect.", "series": ["Metals through monolayer 1H-MoS₂ with no defect (the metal changes)", "Y through openings in monolayer 1H-MoS₂ (the opening changes)", "Y through sheets with no defect (the sheet changes)"], "method": "Plane-wave PAW DFT in our DFT code, with a smooth cutoff about 450 eV, Gaussian smearing of 0.01 eV, a dipole correction and a search for lower electronic states at each minimum and top. Structures, and every value that names no other method, are from r²SCAN+rVV10 on Γ alone, at its own lattice constant. The values of HSE06+rVV10, rev-vdW-DF2, RPBE are single points at those structures, and not their own minima or saddles. HSE06's rVV10 has our DFT code's own fitted damping. RPBE has no dispersion. Each value under energies includes the change that r²SCAN+rVV10 gave on a Γ-centred 3×3 k-mesh. The periodic cell is neutral, with one guest, and the sheet free-standing, with no substrate, metal film or field. Energies are static, with no zero-point or thermal terms, and with collinear spin and no spin–orbit coupling.", "search": "The learned potential PET-MAD-S 1.6 proposed the structures: it dropped the atom on up to ten spots of each face (or of one, where they're alike) and put it at 16 random places in the sheet, all within 2.4 Å of the cell's middle, and relaxed 8 ways through, of which 1 had its minima relaxed in DFT. The minima and tops given here were then relaxed in r²SCAN+rVV10, with every atom free and the cell fixed, the tops by a climbing elastic band. The atom was also dropped on any of the usual sites that those lacked in r²SCAN+rVV10 itself. The path is the lowest over all those hops, which may be joined through copies by symmetry. Hops that looked far lower than the highest weren't climbed. No path was tried on which the atom stays behind in place of one of the sheet's, so a lower route may exist. The landings and the path were chosen on the coarser k-mesh. In choosing the deepest minimum, one more within 0.15 eV of the lowest was also compared on the finer one.", "lab_check": "The barriers are unchecked, as we found no measured one for a metal's passage through a known opening. Against related measurements, mostly on supported sheets or bulk crystals, r²SCAN+rVV10 missed two of our marks. Taking a top under the free atom's energy plus 0.3 eV as passable, it gave 4 of 5 reported outcomes (3 of them inferred with DFT's help), but not the only one that was blocked, Au at bilayer silica. For K on graphene it gave a binding 46% (0.46 eV) stronger, and a height just over 7% lower, than those on graphite, against marks of 25% and 7%. It met our marks on 6 bond lengths in graphene's holes (1.2% off on average; 4 are EXAFS fits of N-doped carbon powders) and on adatoms' sites and magnetism (5 of 6 right, but not Co's site).", "known_errors": "The search can miss a lower path or minimum. A second one, with other random starts and twice the effort, moved 5 of 58 random cases' barriers by over 0.1 eV: one down by 0.4 eV (53%), and four up by 8 to 14%. Another learned potential led DFT to a barrier over 0.1 eV lower in 2 of 27 (by 4 to 5%), and to such a deeper minimum in 1 of 28 (by 7% of its binding). Cells about twice as large moved 10 barriers by 0.05 eV on average (1.5% of their mean, but 45% of the smallest), and their binding energies by up to 7%, though the cases that depend most on the k-mesh weren't among them. In 4 cases VASP, on the same structures, differed by up to 0.02 eV in the barrier (at most 8%) and up to 0.13 eV in the binding energy (29% of that one).", "definitions": "A minimum counts if the guest has pulled none of the sheet's atoms from its place, or else only where no other was found. A landing is the lowest such one that an atom dropped from that side relaxed into, which can lie within the sheet, or at which the proposed paths stopped at over 2.1 Å from the middle on that side, if the way from there has the same top. A barrier is the path's top over that landing, so it leaves out the energy to get away again afterwards. The binding energy is the free atom's and the empty sheet's, less that of the deepest minimum that counts, which needn't lie on the path. A height is over the sheet's middle plane, as that lies about the atom. The solid metal is hcp Y.", "empty_sheet": {"cell": "Mo27S54", "unstrained_lattice_constant_A": 3.172, "faces_are_alike": true, "widest_straight_channel_radius_to_the_nuclei_A": 1.83, "cell_moment_muB": {"r²SCAN+rVV10": 0.0, "HSE06+rVV10": 0.0, "rev-vdW-DF2": 0.0, "RPBE": 0.0}, "highest_filled_and_lowest_empty_level_from_the_upper_vacuum_eV": {"r²SCAN+rVV10": [-6.17, -4.39], "HSE06+rVV10": [-6.45, -4.27]}}, "free_atom_moment_muB": {"r²SCAN+rVV10": 1.0, "HSE06+rVV10": 1.0, "rev-vdW-DF2": 1.0, "RPBE": 1.0}, "energies": {"barrier_from_above_eV": {"r²SCAN+rVV10": 4.38, "HSE06+rVV10": 3.59, "rev-vdW-DF2": 4.42, "RPBE": 4.74}, "binding_energy_eV": {"r²SCAN+rVV10": 2.64, "HSE06+rVV10": 2.59, "rev-vdW-DF2": 2.53, "RPBE": 1.79}, "top_over_the_free_atom_eV": {"r²SCAN+rVV10": 1.73, "HSE06+rVV10": 1.0, "rev-vdW-DF2": 1.88, "RPBE": 2.94}, "deepest_minimum_over_the_solid_metal_eV": {"r²SCAN+rVV10": 1.69}, "top_over_the_solid_metal_eV": {"r²SCAN+rVV10": 6.07}}, "agreement": {"barrier_from_above": "The 4 functionals span 1.15 eV (26% of r²SCAN+rVV10's value), and agree on the sign.", "binding_energy": "The 4 functionals span 0.85 eV (32% of r²SCAN+rVV10's value), and agree on the sign.", "top_over_the_free_atom": "The 4 functionals span 1.94 eV (112% of r²SCAN+rVV10's value), and agree on the sign."}, "rates": {"about": "log₁₀ of the passages a second of an atom at the upper landing, by Arrhenius's law with an assumed, and not calculated, attempt frequency of 10¹³ per second. It leaves out getting away on the far side, and the atom's leaving by easier ways.", "at_100_C": {"r²SCAN+rVV10": -46.2, "HSE06+rVV10": -35.5, "rev-vdW-DF2": -46.7, "RPBE": -51.0, "spread_in_decades": 15.5}, "at_400_C": {"r²SCAN+rVV10": -19.8, "HSE06+rVV10": -13.9, "rev-vdW-DF2": -20.1, "RPBE": -22.5, "spread_in_decades": 8.6}}, "landing_from_above": {"height_A": 2.96, "nearest_neighbours_A": {"S": [2.43, 2.44, 2.44], "Mo": [3.46, 3.46, 3.5]}, "guest_hirshfeld_moment_muB": 0.19, "guest_bader_charge_e": 1.7, "largest_move_of_a_sheet_atom_A": 0.31, "cell_moment_muB": {"r²SCAN+rVV10": 1.0, "HSE06+rVV10": 1.0, "rev-vdW-DF2": 1.0, "RPBE": 1.0}, "highest_filled_and_lowest_empty_level_from_the_upper_vacuum_eV": {"r²SCAN+rVV10": [-3.96, -3.65], "HSE06+rVV10": [-4.15, -3.49]}}, "top_of_the_path": {"height_A": -0.23, "nearest_neighbours_A": {"S": [2.44, 2.49, 2.82, 2.82, 2.99, 2.99], "Mo": [2.46, 2.88, 2.88, 3.32, 3.33]}, "guest_hirshfeld_moment_muB": 0.17, "guest_bader_charge_e": 1.61, "sheet_bonds_opened": ["Mo–S from 2.40 to 4.36 Å", "Mo–S from 2.40 to 4.67 Å"], "sheet_bonds_made": ["Mo–S from 3.98 to 2.44 Å", "Mo–S from 3.98 to 2.42 Å"], "largest_move_of_a_sheet_atom_A": 1.78, "cell_moment_muB": {"r²SCAN+rVV10": 1.0, "HSE06+rVV10": 1.0, "rev-vdW-DF2": 1.0, "RPBE": 1.0}, "highest_filled_and_lowest_empty_level_from_the_upper_vacuum_eV": {"r²SCAN+rVV10": [-5.69, -4.83], "HSE06+rVV10": [-6.11, -4.66]}, "energy_of_bending_the_sheet_alone_eV": 8.98}, "path": {"about": "From above to below, in r²SCAN+rVV10, without the finer mesh. Energies count from the landing from above, and the images' include the smearing's entropy.", "steps": [{"minimum_eV": 0.0, "height_A": 2.96, "nearest_neighbours_A": {"S": [2.43, 2.44, 2.44], "Mo": [3.46, 3.46, 3.5]}}, {"hop": "not climbed, as it looked far lower than the highest"}, {"minimum_eV": 0.14, "height_A": 3.4, "nearest_neighbours_A": {"S": [2.61, 2.61, 2.61], "Mo": [3.4]}}, {"hop": "climbed", "top_eV": 4.33, "images_height_A": [3.4, 2.76, 1.61, 0.62, -0.23, -1.2, -1.97, -2.88, -3.4], "images_eV": [0.14, 0.38, 2.77, 4.28, 4.33, 3.74, 2.19, 0.28, 0.14], "images_cell_moment_muB": [3.0, 1.0, 1.0, 1.0, 1.0, 1.0, 1.0, 1.0, 3.0]}, {"minimum_eV": 0.14, "height_A": -3.4, "nearest_neighbours_A": {"S": [2.61, 2.61, 2.61], "Mo": [3.4]}}, {"hop": "not climbed, as it looked far lower than the highest"}, {"minimum_eV": 0.0, "height_A": -2.96, "nearest_neighbours_A": {"S": [2.43, 2.44, 2.44], "Mo": [3.46, 3.46, 3.5]}}]}, "structures": {"about": "Cartesian positions in Å, from r²SCAN+rVV10, of the guest and of 24 of the sheet's atoms about its way.", "cell": [[14.276, 8.242, 0.0], [-14.276, 8.242, 0.0], [0.0, 0.0, 17.0]], "empty": ["Mo 3.17 1.83 0.00", "S -3.17 3.66 1.56", "S -3.17 3.66 -1.56", "Mo 0.00 1.83 0.00", "S 1.59 0.92 1.56", "S 1.59 0.92 -1.56", "Mo -1.59 4.58 0.00", "S 0.00 3.66 1.56", "S 0.00 3.66 -1.56", "Mo 1.59 4.58 0.00", "Mo 0.00 -3.66 0.00", "Mo -1.59 -0.92 0.00", "S 0.00 -1.83 1.56", "S 0.00 -1.83 -1.56", "Mo 1.59 -0.92 0.00", "S 3.17 -1.83 1.56", "S 3.17 -1.83 -1.56", "S -3.17 -1.83 1.56", "S -3.17 -1.83 -1.56", "S -4.76 0.92 1.56", "S -4.76 0.92 -1.56", "Mo -3.17 1.83 0.00", "S -1.59 0.92 1.56", "S -1.59 0.92 -1.56"], "landing_from_above": ["Y 0.04 0.02 3.07", "Mo 3.23 1.87 0.00", "S -3.21 3.71 1.56", "S -3.17 3.66 -1.56", "Mo 0.04 1.76 0.08", "S 1.80 1.04 1.75", "S 1.61 0.93 -1.49", "Mo -1.60 4.58 0.01", "S 0.01 3.67 1.57", "S -0.01 3.59 -1.50", "Mo 1.60 4.58 0.00", "Mo 0.01 -3.72 0.02", "Mo -1.58 -0.92 0.11", "S -0.04 -2.05 1.78", "S 0.00 -1.81 -1.44", "Mo 1.55 -0.84 0.08", "S 3.18 -1.83 1.57", "S 3.10 -1.80 -1.50", "S -3.22 -1.86 1.59", "S -3.12 -1.80 -1.50", "S -4.82 0.93 1.55", "S -4.75 0.92 -1.56", "Mo -3.22 1.87 0.02", "S -1.79 0.99 1.78", "S -1.57 0.90 -1.44"], "top_of_the_path": ["Y -0.57 1.50 -0.29", "Mo 3.63 1.57 0.00", "S -3.18 3.61 1.50", "S -3.21 3.63 -1.58", "Mo 1.54 2.72 -0.03", "S 1.73 0.87 1.50", "S 1.83 0.86 -1.61", "Mo -1.64 4.64 -0.04", "S 0.03 3.81 1.50", "S 0.08 3.90 -1.61", "Mo 1.59 5.11 0.00", "Mo -0.03 -3.65 -0.01", "Mo -1.79 -1.10 -0.05", "S -0.06 -1.81 1.50", "S -0.05 -1.85 -1.58", "Mo 1.61 -0.99 -0.04", "S 3.19 -1.85 1.54", "S 3.23 -1.88 -1.57", "S -3.31 -1.93 1.57", "S -3.36 -1.99 -1.58", "S -4.92 0.85 1.57", "S -4.99 0.83 -1.58", "Mo -3.43 1.75 -0.05", "S -1.96 0.70 1.62", "S -2.16 0.58 -1.90"]}, "run_times": ["relaxation with r²SCAN+rVV10 in our DFT code (3 atoms): 6 s on 8 vCPUs (AMD EPYC).", "starting structures, relaxed by the learned potential PET-MAD-S 1.6 (81 atoms): 48 s on 4 vCPUs (AMD EPYC).", "r²SCAN+rVV10 relaxations in our DFT code, with searches for lower electronic states, 6 runs (81 to 82 atoms): 88 to 1,023 s each on 16 vCPUs (AMD EPYC).", "a search for resting places and paths, by the learned potential PET-MAD-S 1.6 (82 atoms): 1,798 s on 8 vCPUs (AMD EPYC).", "r²SCAN+rVV10 climbing elastic band in our DFT code, with a search for lower electronic states at its top (82 atoms): 1,573 s on 16 vCPUs (AMD EPYC).", "single points in our DFT code, with searches for lower electronic states, by r²SCAN+rVV10, rev-vdW-DF2, RPBE, 5 runs (1 to 82 atoms): 77 to 909 s each on 16 vCPUs (AMD EPYC, AMD EPYC 9755, Intel Xeon).", "HSE06+rVV10 single point in our DFT code, started from r²SCAN+rVV10's, with searches for lower electronic states, 4 runs (1 to 82 atoms): 18 to 74 s each on one H200.", "single points in our DFT code, with searches for lower electronic states, by r²SCAN+rVV10 (81 atoms): 201 s on 16 vCPUs (AMD EPYC).", "r²SCAN+rVV10 relaxation of the solid metal in our DFT code (2 atoms): 39 s on 8 vCPUs (AMD EPYC)."]}